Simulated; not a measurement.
{"formula": "LiTl3Zr2S6", "space_group": "C2/m", "property": "spin–orbit splittings at the band edges", "method": {"name": "r²SCAN with spin–orbit coupling", "program": "dft", "known_error": "In our tests on 11 semiconductors with no atom heavier than tellurium, r²SCAN's split-off energies were typically 5% under the measured ones (in Carrier and Wei, arXiv:cond-mat/0403409), while its gaps are usually too narrow, and its spin splittings have had only one test against measurement (Sakano et al., arXiv:1205.3005)."}, "notes": ["The bands, and so the gap, were made self-consistent with spin–orbit coupling, with no atom moved.", "The crystal has an inversion, which with time reversal keeps every level twofold, so no band's spins are split.", "Coordinates of k are in the reciprocal axes of the conventional cell.", "The remaining notes are on the crystal's structure and ground state.", "The gap in r²SCAN is typically 20 to 30% too narrow, by our tests.", "With spin–orbit coupling a gap in r²SCAN is usually too narrow, so it needn't be nearer the real one than the gap without."], "structure": {"cell": {"a": 6.601, "b": 11.454, "c": 7.753, "beta": 106.16}, "sites": [["Li", "2a", 0, 0, 0], ["Tl", "2d", 0, 0.5, 0.5], ["Tl", "4h", 0, 0.1604, 0.5], ["Zr", "4g", 0, 0.3335, 0], ["S", "4i", 0.2856, 0, 0.813], ["S", "8j", 0.241, 0.1765, 0.1955]], "relaxed_in": "r²SCAN", "starting_structure": "a calculated one from the Alexandria database"}, "values": {"r²SCAN_gap_without_the_coupling_eV": 1.26, "r²SCAN_gap_with_the_coupling_eV": 1.14, "valence_top_at": "zone-boundary point k = (0, 0, 0.5)", "conduction_bottom_at": "zone-boundary point k = (0, 1, 0)", "valence_spin_splitting_meV": 0, "valence_spin_splitting_coefficient_α_eV_Å": 0, "conduction_spin_splitting_meV": 0, "conduction_spin_splitting_coefficient_α_eV_Å": 0}, "ground_state": {"method": "r²SCAN", "program": "dft", "energy_above_hull_meV_per_atom": 9, "magnetic_order": "none"}, "notes_on_the_results": {"notes": ["Without the coupling, the conduction edge at the zone-boundary point k = (0, 1, 0) has three levels within 462 meV. With it, the second pair of levels there lies 415 meV higher than the first, and the third 579 meV higher. The closest fit to one threefold level has a split-off energy of 324 meV. That doesn't count as a value, since levels so far apart may be unrelated, and fit by chance.", "Without the coupling, the valence edge isn't a threefold level that lies clear of the other bands, so it gets no split-off energy."]}, "run_times": {"this_property": ["r²SCAN+SOC single point with band energies (12 atoms, 40 k-points, with a search for the band edges over many further k-points): 14 s on 16 vCPUs (Intel Xeon)."]}}